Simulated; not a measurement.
{"title": "Sc dissolved in Ta", "series": ["Guests in Ta, on the host's site", "Sc in elemental metals, on the host's site"], "method": "Plane-wave PAW DFT in our DFT code, in a neutral periodic cell of the ideal crystal, of fixed size, at 0 K, with no zero-point energy or spin–orbit coupling. The learned potential PET-OMat-S 1.0 proposed starting structures, and gives none of the values. r²SCAN relaxed them with quicker settings: a 2×2×2 k-mesh, a smearing of 0.2 eV, coarser grids, larger cores for a host's late metals, and plane waves that fade out around 390 eV. r²SCAN's energies are single points at those structures, on a 5×5×5 mesh (interpolated from a coarser one) with that cutoff at 390 eV and a search for lower electronic and magnetic states, and are extrapolated from a smearing of 0.1 eV to none. PBEsol, RPBE and optB86b-vdW gave single points on the coarse mesh, with spin only where r²SCAN has moments and with those structures stretched to each one's own lattice, and take r²SCAN's correction for the mesh. Tantalum has 13 valence electrons.", "definitions": "A solution energy is that of putting one guest atom in the crystal, and is positive where that costs energy. The guest comes from hexagonal close-packed Sc. A removed host atom joins the host. A relaxation volume is by how much the defect would swell a free crystal, from the cell's pressure. The strain energy is roughly what that swelling would take off the solution energy, and hasn't been taken off. A route's highest saddle includes the making of any vacancy, and so is its activation energy in equilibrium, along its easiest direction. Routes and sites that aren't listed aren't compared, and may be lower.", "known_errors": "These solution energies haven't been checked against measurements. In metals, solutes' activation energies by vacancies were on average 6% off the measured ones, and their differences 74%. That misses our mark for the differences. In tests, a final mesh 1.6 times as dense moved 9 solution energies by 0.03 eV on average (0.9% of their size, and 0.06 eV at most). Cells of twice the size moved 15 solution energies by 0.05 eV on average (1.4% of their size, and 0.19 eV at most). VASP in our DFT code's place moved 9 solution energies by 0.01 eV on average (0.3% of their size, and 0.03 eV at most).", "host": {"name": "Ta", "structure": "body-centred cubic", "space_group": "Im-3m (229)", "r²SCAN lattice constants, Å": [3.305, 3.305, 3.305], "r²SCAN bulk modulus, GPa": 201, "supercell": "108 sites, at least 14.02 Å from their images"}, "sites": {"on the Ta site": {"solution energy, eV": {"r²SCAN": 0.9, "PBEsol": 0.88, "RPBE": 0.87, "optB86b-vdW": 0.83}, "agreement": "r²SCAN, PBEsol, RPBE and optB86b-vdW put it from 0.83 to 0.90 eV, a spread of 8% of r²SCAN's value.", "in r²SCAN": {"guest's nearest atoms' distances, Å": {"Ta": [2.93, 2.93, 2.93, 2.93, 2.93, 2.93, 2.94, 2.94, 3.3, 3.3, 3.3, 3.3, 3.3, 3.3]}, "guest's Bader charge, e": 1.36, "guest's Bader volume, Å³": 10.7, "guest's moment, μB": 0.0, "relaxation volume, Å³": 3.8, "those distances in the perfect crystal, Å": {"Ta": [2.86, 2.86, 2.86, 2.86, 2.86, 2.86, 2.86, 2.86, 3.31, 3.31, 3.31, 3.31, 3.31, 3.31]}, "guest's distance from the site, Å": 0.0, "largest move of a host atom, Å": 0.07, "strain energy of the fixed cell, eV": 0.0, "atoms around the guest (x y z from it, Å)": "Ta 1.69 -1.69 1.69; Ta 1.69 1.69 1.69; Ta -1.69 -1.69 -1.70; Ta -1.69 1.69 -1.69; Ta -1.69 1.70 1.69; Ta -1.69 -1.70 1.70; Ta 1.69 -1.69 -1.70; Ta 1.69 1.70 -1.70; Ta 0.00 -3.30 0.00; Ta 0.00 0.00 3.30; Ta 0.00 3.30 0.00; Ta -3.30 0.00 0.00; Ta 0.00 0.00 -3.30; Ta 3.30 0.00 0.00"}}}, "compared": {"each route's highest saddle over the guest on its lowest site, eV": {"by vacancies": {"r²SCAN": 3.42, "PBEsol": 3.54, "RPBE": 3.16, "optB86b-vdW": 3.46}}}, "run_times": ["r²SCAN relaxation of the perfect supercell, in our DFT code (108 atoms): 93 s on 16 vCPUs (AMD EPYC).", "r²SCAN single points at the full cutoff, on the fine mesh with a search for lower electronic states, and on the coarse mesh, in our DFT code (108 atoms): 811 s on 16 vCPUs (AMD EPYC).", "single points in PBEsol, RPBE, optB86b-vdW, in our DFT code (108 atoms): 147 s on 8 vCPUs (AMD EPYC).", "relaxations of a reference crystal or molecule in each functional, in our DFT code, 4 runs (1 to 2 atoms): 5 to 11 s each on 8 vCPUs (AMD EPYC).", "a search for single sites' forms with the learned potential PET-OMat-S 1.0, which only proposes structures (108 atoms): 43 s on 4 vCPUs (AMD EPYC).", "r²SCAN relaxations of one site, in our DFT code (108 atoms): 407 s on 8 vCPUs (Intel Xeon Platinum 8259CL).", "r²SCAN single points at the full cutoff, on the fine mesh with a search for lower electronic states, and on the coarse mesh, in our DFT code (108 atoms): 36 s on one H100.", "single points in PBEsol, RPBE, optB86b-vdW, in our DFT code (108 atoms): 23 s on one H100."]}